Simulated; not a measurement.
{"material": "amorphous Hf₅₃Sr₄₇ oxide", "nominal_atomic_percent": {"Hf": 20.95, "O": 60.47, "Sr": 18.58}, "how_its_cells_were_made": "The learned potential PET-MAD-S 1.6 cooled 6 melts of about 100 atoms (starting temperature 4300 to 4500 K) at 94 to 300 K/ps, with its pressure corrected to DFT's, to 45% of their starting temperature, and then to 300 K in a few ps. VASP, in r²SCAN+rVV10 without spin, then relaxed each glass's atoms and volume at 0 K. Springs kept the hot anions from pairing. So fast a quench leaves more disorder than a real glass has, and the composition may really crystallise or unmix.", "cells": 6, "density": {"method": "The volume that VASP's r²SCAN+rVV10 gave after the learned potential's quench.", "known_error": "It was 4% from the measured density (root mean square) in 45 oxide glasses and dense films.", "g_per_cm3": 6.84}, "thermal_conductivity": {"method": "Calculated by the harmonic theory of Allen and Feldman, in r²SCAN+rVV10 without spin, by our plane-wave PAW DFT code. That relaxed each cell's atoms again at its volume, to 0.003 eV/Å, and found its force constants by perturbation theory, at 500 eV and Γ. They were interpolated to 4×4×4 wavevectors, with the long-ranged forces of the Born charges. A mode's diffusivity sums its couplings to the others by the heat flux, and we gave that sum's delta function a Gaussian's standard deviation of 0.88 to 0.92 meV, which is four spacings of the lower half of the modes. The modes have Bose–Einstein statistics, and the structure is frozen at every temperature. Anharmonicity, the long free paths of sound waves, any electrons' heat and a film's interfaces are left out.", "known_error": "It usually reads low, and it failed its check on films. For about 55 bulk oxide glasses at room temperature, it gave a median 0.8 of the measured value, and 0.65 to 1.1 for eight in ten. About a quarter of those were measured as diffusivities, which we multiplied by our own heat capacities. For 19 oxide and nitride films the median was 0.8 too, but that range was 0.5 to 1.6, and it predicted the changes between one laboratory's films no better than assuming none. In–Zn and In–Ga–Zn oxides read 0.45 to 0.75, and no oxide of Hf or Zr could be checked. Other temperatures are nearly unchecked, and the cold values can be much lower still, as Si₃N₄'s was at 100 K.", "numerical_tests": "In tests on three to fourteen oxide cells each, other k-points, a higher cutoff or HSE06 moved the value at 300 K by under 2%. Twice the atoms moved Al₂O₃'s by 2%, and SiO₂'s by −1 ± 8%. VASP's force constants, with our own sum, agreed within 3% in two cells.", "at_300_k_w_per_m_k": 0.659, "its_standard_error_over_the_cells": 0.02, "by_cell_at_300_k_w_per_m_k": {"1": 0.632, "2": 0.667, "3": 0.729, "4": 0.64, "5": 0.659, "6": 0.625}, "thermal_diffusivity_at_300_k_mm2_per_s": 0.304, "by_temperature_w_per_m_k": {"100 K": 0.378, "150 K": 0.489, "200 K": 0.567, "250 K": 0.621, "300 K": 0.659, "400 K": 0.704, "500 K": 0.729, "600 K": 0.743}}, "minimum_thermal_conductivity": {"method": "Cahill and Pohl's formula, for comparison, with the speeds of sound from Voigt's averages of VASP's r²SCAN+rVV10 elastic constants. For those a learned potential proposed how the ions follow a strain.", "known_error": "For about 75 oxides and nitrides, the value at 300 K was a median 1.0 times the measured one, and 0.7 to 1.6 for eight in ten. Such cells' Young's moduli average about a fifth under the measured ones, so the speeds are probably a tenth low.", "longitudinal_and_transverse_speeds_km_per_s": [4.15, 2.15], "at_300_k_w_per_m_k": 0.71, "at_high_temperature_w_per_m_k": 0.76}, "thermodynamics": {"method": "Our harmonic sums over the same r²SCAN+rVV10 modes of our DFT code, at constant volume.", "known_error": "They weren't checked against measurements. They leave out anharmonicity, expansion, the glass transition and the configurational entropy.", "heat_capacity_j_per_g_k": {"100 K": 0.154, "150 K": 0.216, "200 K": 0.261, "250 K": 0.294, "300 K": 0.317, "400 K": 0.345, "500 K": 0.361, "600 K": 0.37}, "vibrational_entropy_at_300_k_j_per_k_and_mole_of_atoms": 23.9, "zero_point_energy_mev_per_atom": 58.3}, "vibrations": {"method": "Our sums over the same harmonic r²SCAN+rVV10 modes and Allen–Feldman diffusivities of our DFT code, with the cells pooled. A participation ratio is 1 where all atoms share a mode's energy equally.", "known_error": "They weren't checked against measurements. In four cells of various glasses, VASP's wavenumbers agreed within about 5 cm⁻¹ (root mean square). So small a cell describes the lowest band poorly, and overstates a localised mode's participation ratio.", "columns": ["per cent of the modes", "their mean diffusivity in mm²/s", "per cent of the conductivity at 300 K", "their mean participation ratio at Γ", "per cent of the infrared intensity at Γ, by the Born charges of every cell"], "by_wavenumber_per_cm": {"0 to 50": [3.1, 0.669, 8.5, 0.22, 0.2], "50 to 100": [11.1, 0.444, 19.9, 0.28, 1.2], "100 to 150": [12.9, 0.351, 18.0, 0.29, 2.1], "150 to 200": [10.7, 0.28, 11.5, 0.33, 3.8], "200 to 250": [8.7, 0.2, 6.5, 0.34, 6.0], "250 to 300": [7.3, 0.228, 5.9, 0.31, 13.3], "300 to 350": [6.9, 0.265, 6.1, 0.29, 14.6], "350 to 400": [6.7, 0.273, 5.7, 0.28, 13.1], "400 to 450": [6.4, 0.245, 4.6, 0.26, 11.4], "450 to 500": [5.9, 0.246, 3.9, 0.22, 8.5], "500 to 550": [5.2, 0.249, 3.2, 0.21, 7.9], "550 to 600": [4.7, 0.248, 2.6, 0.21, 7.7], "600 to 650": [3.2, 0.25, 1.6, 0.19, 5.0], "650 to 700": [2.6, 0.242, 1.1, 0.19, 2.1], "700 to 750": [2.8, 0.138, 0.6, 0.13, 1.6], "750 to 800": [1.6, 0.062, 0.1, 0.07, 0.8], "800 to 850": [0.4, 0.024, 0.0, 0.03, 0.5]}}, "dielectric_response": {"method": "Perturbation theory in r²SCAN+rVV10 by our DFT code, on a shifted 2×2×2 mesh, with the ions' part from the harmonic modes at Γ. One soft mode can dominate that part in a cell, so these are medians over every cell.", "known_error": "These weren't themselves checked against measurements. In 356 oxide cells both constants were a median 2% above those of a method in VASP, whose static constant erred by about 25% against measured oxides. That one was 1.6 to 1.8 times too high for five of nine films with much La or Zr, and only 0.4 to 0.6 of the four highest measured constants, those of Nb₂O₅, SrTa₂O₆, LaLuO₃ and a bismuth borate.", "electronic_dielectric_constant": 3.59, "static_dielectric_constant": 14.4, "mean_born_charges_e": {"Hf": 4.46, "O": -2.32, "Sr": 2.51}}, "notes_on_the_results": {"remarks": ["1 of the 6 melts showed Bragg peaks at first, and ended amorphous only when cooled again, faster."]}, "run_times": ["r²SCAN+rVV10 relaxation, perturbation theory with a field and Allen–Feldman sums in our DFT code, 6 runs (99 to 101 atoms): 796 to 1,119 s each on 16 vCPUs (AMD EPYC)."]}